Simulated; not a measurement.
{"formula": "Zr3CuZn8", "space_group": "R3m", "property": "orbital make-up of the electronic states", "method": {"name": "r²SCAN, with Löwdin's projections of the states", "program": "our DFT code", "known_error": "In our tests on 61 crystals, our DFT code and VASP agreed within 0.05 eV on a centre and 1 point on a share nine times in ten, but another choice of orbitals often changes a share by 10 to 60% of itself, and typically moves a centre by 0.1 eV, or by 0.3 for an early metal's d and 0.7 for a metal's p."}, "notes": ["Our DFT code projects the states on free atoms' orbitals, made orthogonal by Löwdin's method, and our own script averages over energy, so counts and shares are approximate.", "A shell's centre is the mean energy of the middle 80% of its filled states, over all its element's atoms, and its marks are the means around their 10% and 90% points. Its count includes its share of the bonds, so a formally empty shell has one too.", "In our tests against measurement (in arXiv:1505.05245 and arXiv:2007.11150), r²SCAN put the d states of Zn and Cd 1.6 to 3.2 eV too high.", "Energies are from the Fermi level, and states are counted down to −12 eV, or −17 for Zr 4d and Zn 3d. A shell may have gaps between its marks, so its centre is a mean and needn't be a level. Weight in a distant band can pull a mark far out, and the centre too.", "Densities of states are of both spins, and are converged to about 5%, except beside narrow peaks and in dips. Those at the Fermi level are averaged over about 0.1 eV, so beside a steep edge they take in its tail.", "The rest of the states lies in shells that aren't named, such as most elements' outer s, or in no orbital, as between the atoms. Most metals' empty p shells aren't projected on, so their neighbours' counts and shares take in part of that weight.", "The remaining notes are on the crystal's structure and ground state.", "r²SCAN can give a metal moments that are too large, or that the real one lacks, and can choose the wrong order."], "structure": {"cell": {"a": 5.112, "c": 25.169}, "sites": [["Zr", "3a", 0, 0, 0], ["Zr", "3a", 0, 0, 0.1276], ["Zr", "3a", 0, 0, 0.5061], ["Cu", "3a", 0, 0, 0.6294], ["Zn", "3a", 0, 0, 0.3152], ["Zn", "3a", 0, 0, 0.8149], ["Zn", "9b", 0.1662, 0.8338, 0.3976], ["Zn", "9b", 0.1662, 0.8338, 0.8989]], "relaxed_in": "r²SCAN", "starting_structure": "a calculated one from the Alexandria database"}, "values": {"filled_shells": {"Zr 4d": {"electrons_per_atom": 3.6, "centre_eV": -1.85, "lower_mark_eV": -5.7, "upper_mark_eV": -0.4}, "Cu 3d": {"electrons_per_atom": 9.8, "centre_eV": -3.13, "lower_mark_eV": -3.6, "upper_mark_eV": -2.6}, "Zn 3d": {"electrons_per_atom": 9.9, "centre_eV": -7.66, "lower_mark_eV": -8.3, "upper_mark_eV": -7.1}}, "states_at_the_fermi_level_per_eV_per_atom": 0.36, "mean_states_per_eV_per_atom_in_ranges_from_the_fermi_level": {"−1.5 to 0 eV": 0.5, "−0.3 to 0 eV": 0.42, "0 to 0.3 eV": 0.57, "0 to 1.5 eV": 0.55}, "shares_at_the_fermi_level_percent": {"Zr 4d": 61, "Cu 3d": 2, "Zn 3d": 2, "the rest": 35}, "states_at_the_fermi_level_per_eV_per_atom_of_its_element": {"Zr 4d": 0.88, "Cu 3d": 0.1, "Zn 3d": 0.01}}, "ground_state": {"method": "r²SCAN", "program": "our DFT code", "energy_above_hull_meV_per_atom": 84, "magnetic_order": "ferromagnetic"}, "notes_on_the_results": {"notes": ["Within 1.5 eV of the Fermi level the density of states, per eV and atom and averaged over about 0.1 eV, is highest (0.72) at +1.05 eV. It stays above half of that from +0.68 to +1.43 eV. Within 1.5 eV of the Fermi level it is lowest (0.34) at the upper end of that range."]}, "run_times": {"this_property": ["Our DFT code, r²SCAN single point with density of states (12 atoms, 8×8×8 k-mesh, 15×15×15 k-mesh for the density of states, spin-polarised): 2.1 min on 16 vCPUs (AMD EPYC)."]}}